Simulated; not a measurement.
{"formula": "HgSnSe", "space_group": "Cmme", "property": "surface energy and work function", "of": {"face": "(1 1 1)", "terminations": ["Hg, with Sn at 0.33 Å beneath it as cut", "Sn, with Se at 1.18 Å beneath it as cut"]}, "method": {"name": "r²SCAN+rVV10 on a slab", "program": "dft", "known_error": "In our r²SCAN tests, work functions were 0.2 eV too low on average and up to 0.7 (37 faces of 16 crystals), and five elements' mean surface energies within 21% of measurement; compounds' are untested."}, "notes": ["The surface stress is rough: in our test on one face of a metal, it went from 0.8 to 1.9 N/m with the mesh and the thickness.", "The cut breaks 9.6 Sn–Se (2.96 to 3.01 Å), 7.2 Hg–Sn (3.36 Å) and 4.8 Hg–Hg (2.96 to 3.01 Å) bonds per nm², for the two new faces together.", "The slab's two sides differ, so its energy and stress are their means, and any pair of numbers is in the order of the terminations.", "The slab is bare and stoichiometric. A learned potential (PET-OMat) chose its cut and starting positions, from which r²SCAN+rVV10 relaxed it, with its middle held. A reconstruction may have been missed, and no other thickness was tried.", "The values leave out spin–orbit coupling."], "caution": "Some of these results are doubtful; see the notes after them.", "values": {"mean_surface_energy_J_per_m2": 0.45, "work_function_eV": [4.02, 4.08], "mean_tensile_surface_stress_averaged_over_directions_N_per_m": 0.1, "outer_atoms_move_out_from_slab_middle_A": [{"Hg": -0.03}, {"Sn": -0.25}]}, "structure": {"cell": {"a": 5.913, "b": 6.014, "c": 8.958}, "sites": [["Hg", "4c", 0, 0, 0], ["Sn", "4g", 0, 0.25, 0.3358], ["Se", "4g", 0, 0.25, 0.6445]], "relaxed_in": "r²SCAN+rVV10", "starting_structure": "a calculated one from the Alexandria database", "slab": {"atoms": 24, "thickness_A": 15.3, "surface_cell": {"a": 4.22, "b": 9.9, "gamma": 89.6}}}, "ground_state": {"method": "r²SCAN+rVV10", "program": "dft", "energy_above_hull_meV_per_atom": 43, "magnetic_order": "none"}, "notes_on_the_results": {"notes": ["Relaxed in a learned potential, the crystal itself gains a little by distorting, which may have lowered this surface energy by up to 0.02 J/m².", "Another cut of this face gives 0.45 J/m².", "The remaining notes are on the crystal's structure and ground state.", "The crystal's relaxation began in space group C2/m with 6 atoms in the primitive cell, and ended within 0.03 Å of the higher symmetry of space group Cmme."]}, "run_times": {"this_property": ["The learned potential PET-OMat, first guess at the structure, which DFT may not use (6 atoms): 15 s on 4 vCPUs (AMD EPYC).", "The learned potential PET-OMat, screening and relaxations of candidate slabs, 4 runs (at most 112 atoms): from 66 s (1 face) to 4.9 min (13 faces) on 16 vCPUs, summing to 9.2 min.", "r²SCAN+rVV10 relaxation in a fixed cell, 6 runs (cell with vacuum): from 1.8 min (30 atoms, 35 k-points, 7 steps) to 6.1 min (48 atoms, 27 k-points, 13 steps) on 16 vCPUs (AMD EPYC), summing to 23 min.", "r²SCAN+rVV10 single point, 11 runs: from 27 s (6 atoms, 1,326 k-points) to 3.8 min (48 atoms, 49 k-points, cell with vacuum) on 16 vCPUs (AMD EPYC), summing to 17 min.", "Together these used 13 vCPU-hours.", "These runs were for 6 cuts of its faces together."]}}